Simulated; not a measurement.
{"formula": "RbTl2VI6", "space_group": "R3", "property": "relaxed structure and formation energy", "method": {"name": "r²SCAN+U+rVV10 (U = 1 eV on V)", "program": "our DFT code", "known_error": "On oxides and halides with a U in our tests, it missed measured formation enthalpies by 0.03 eV per atom and volumes by 2% on average. Its competing phases and elements may have used any of our builds. Put on one zero, their energies agreed within 0.13 meV per atom in nine of ten, but about one magnetic run in fifty ended in another state."}, "notes": ["A learned potential took the relaxation's first steps, and DFT finished it. No distortion of lower symmetry was looked for, except any that an order of spins or orbitals brings, so the crystal may be unstable against one.", "The values with spin–orbit coupling rest on a further run, with no atom moved and the spins started along c. All the others leave it out. In our tests on six compounds, our DFT code and VASP differed by 0.01 eV per atom on average in the coupling's effect on the formation energy.", "The hull is built from a list of measured and predicted phases of these elements, in the same method. Most of those were relaxed by a learned potential and then loosely by DFT, which in a few left the potential's cell as it was.", "The energies of the metals with a U, and of O₂, F₂ and Cl₂, each have a shift that is fitted to measured formation enthalpies.", "A label such as Tl1 counts that element's sites, in the structure's order.", "The formation energy is relative to bcc Rb, hcp Tl, V's fitted energy and solid I₂.", "Our list of phases has no other structure of this formula, so none was compared.", "In our tests on five chlorides and bromides, the gap in r²SCAN with a U was up to 1.5 eV too narrow.", "With spin–orbit coupling a gap in r²SCAN+U+rVV10 is usually too narrow, so it needn't be nearer the real one than the gap without.", "r²SCAN+U+rVV10 can choose the wrong magnetic order, or give one to a crystal that really has none."], "caution": "Some of these results are doubtful; see the notes after them.", "values": {"formation_energy_eV_per_atom": -0.795, "energy_above_hull_meV_per_atom": 80, "band_gap_eV": 0.97, "gap_is_direct": true, "least_direct_gap_eV": 0.97, "density_g_per_cm3": 5.08, "volume_Å3_per_atom": 42.69, "magnetic_order": "ferromagnetic", "kind_of_order_is_decided_in_this_method": true, "net_moment_μB_per_formula_unit": 2.0, "formation_energy_with_spin_orbit_eV_per_atom": -0.752, "band_gap_with_spin_orbit_eV": 0.74, "dimensions_of_bonding": 3, "is_polar": true, "nearest_neighbours_Å": {"V–I": 2.79, "Tl–I": 3.44, "Rb–I": 3.48}, "neighbours": {"Rb": "6 I (3 at 3.48 and 3 at 3.58 Å) [RbI₆ octahedron, angles 82 to 101°]", "Tl1": "6 I (3 at 3.44 and 3 at 3.61 Å)", "Tl2": "6 I (3 at 3.47 and 3 at 3.48 Å)", "V": "6 I (3 at 2.79 and 3 at 2.80 Å) [VI₆ octahedron]", "I1": "1 V at 2.80 Å, 2 Tl at 3.44 and 3.48 Å and 1 Rb at 3.48 Å", "I2": "1 V at 2.79 Å, 2 Tl at 3.47 and 3.61 Å and 1 Rb at 3.58 Å"}, "lowest_mixture_of_other_formulas": [{"formula": "Tl4VI6", "space_group": "P4/mnc", "share_of_atoms": 0.55, "formation_energy_eV_per_atom": -0.741, "structure_is_by_analogy": true}, {"formula": "RbI3", "space_group": "Pnma", "share_of_atoms": 0.2, "formation_energy_eV_per_atom": -0.905, "structure_is_from": "the Materials Project"}, {"formula": "VI2", "space_group": "P-3m1", "share_of_atoms": 0.15, "formation_energy_eV_per_atom": -0.774, "structure_is_from": "the Materials Project"}, {"formula": "RbI", "space_group": "Fm-3m", "share_of_atoms": 0.1, "formation_energy_eV_per_atom": -1.71, "structure_is_from": "the Materials Project"}], "energy_above_that_mixture_meV_per_atom": 80}, "structure": {"cell": {"a": 8.523, "c": 20.355}, "sites": [["Rb", "3a", 0, 0, 0], ["Tl", "3a", 0, 0, 0.2006], ["Tl", "3a", 0, 0, 0.7203], ["V", "3a", 0, 0, 0.5089], ["I", "9b", 0.0118, 0.741, 0.59], ["I", "9b", 0.0809, 0.3808, 0.0988]], "relaxed_in": "r²SCAN+U+rVV10 (U = 1 eV on V)", "before_relaxation": {"source": "a calculated one from the Alexandria database", "space_group": "R3", "cell": {"a": 8.473, "c": 22.033}, "sites": [["Rb", "3a", 0, 0, 0], ["Tl", "3a", 0, 0, 0.1919], ["Tl", "3a", 0, 0, 0.7077], ["V", "3a", 0, 0, 0.5093], ["I", "9b", 0.0061, 0.7373, 0.5847], ["I", "9b", 0.0733, 0.3836, 0.104]]}}, "notes_on_the_results": {"notes": ["Through its 6 I, Tl1 shares edges with 3 V, and corners with 6 Tl (Tl–I–Tl 109 to 128°). Through its 6 I, Tl2 shares a face with 1 V, and corners with 6 Tl (Tl–I–Tl 109 to 128°) and 3 V. Through its 6 I, V shares a face with 1 Tl, edges with 3 Tl, and corners with 3 Tl. That count leaves out Rb.", "The spins lie 8.4 Å or more apart and hardly couple, so they would be paramagnetic at all but the lowest temperatures.", "Occupations of the d shells' natural orbitals, out of 1 for each spin, with U = 1 eV on V: V, majority 0.99 × 2, 0.35 × 2, 0.18 and minority 0.24 × 2, 0.08, 0.05 × 2.", "The electrons with a U may settle in several states, and this is the lowest that a search found in this cell.", "The band gap is direct, at a point near k = (0.11, 0.22, 0). Both edges of the gap belong to the majority spin. The valence bands are as high at the zone-boundary point k = (0, 0, 1.5), to within 0.01 eV. Here k is in the reciprocal axes of the conventional cell."]}, "run_times": {"relaxation_and_ground_state": ["The learned potential PET-OMat, first guess at the structure, which DFT may not use (10 atoms): 10 s on 4 vCPUs (AMD EPYC).", "Our DFT code, r²SCAN+U+rVV10 single point, 5 runs (10 atoms, spin-polarised): from 19 s (16 k-points, light settings) to 38 s (50 k-points, light settings) on 4 vCPUs (Intel Xeon), summing to 2.4 min.", "Our DFT code, r²SCAN+U+rVV10 single point, 9 runs (spin-polarised): from 12 s (10 atoms, 4×4×4 k-mesh, light settings) to 48 s (20 atoms, 32 k-points, light settings) on 16 vCPUs (Intel Xeon), summing to 4.0 min.", "Our DFT code, r²SCAN+U+rVV10 search for the lowest filling of the orbitals, 2 runs (10 atoms, 9 k-points, spin-polarised, light settings): 34 s to 1.9 min each on 4 vCPUs (Intel Xeon).", "Our DFT code, r²SCAN+U+rVV10 relaxation, 7 runs (spin-polarised): from 16 s (10 atoms, 50 k-points, 2 steps) to 2.0 min (20 atoms, 64 k-points, 2 steps) on 16 vCPUs (Intel Xeon), summing to 5.8 min.", "Our DFT code, r²SCAN+U+rVV10 single point (10 atoms, 50 k-points, light settings): 48 s on 4 vCPUs (Intel Xeon).", "Our DFT code, r²SCAN+U+rVV10 single point with band energies, 3 runs (10 atoms, spin-polarised): from 19 s (3×3×3 k-mesh, bands at 17 k-points) to 48 s (128 k-points, bands at 71 k-points) on 16 vCPUs (Intel Xeon), summing to 1.7 min.", "Our DFT code, r²SCAN+U+rVV10+SOC single point with band energies, 2 runs (10 atoms, 3×3×3 k-mesh): 42 s (with a search for the band edges over many further k-points) and 43 s (bands at 17 k-points) on 16 vCPUs (Intel Xeon).", "Together these used 3.8 vCPU-hours."]}}